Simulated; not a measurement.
{"property": "capture of carriers at a defect's level", "host": "Hf₀.₅Zr₀.₅O₂ in hafnia's polar orthorhombic form, with Hf and Zr in alternate (001) planes", "formula": "HfZrO4", "space_group": "Pc", "defect": "an interstitial N", "symbol": "N_i", "level": "(+4/+3)", "method": "Every value is calculated by DFT, and not measured, in our plane-wave PAW DFT code. Each is under its method's name: the screened hybrid HSE06; DD-r²SCAN, which is r²SCAN with a share of 1/ε∞ = 0.205 of unscreened exact exchange; the middle-range hybrid HISS; or plain r²SCAN, whose gap is too narrow. The cell has 144 sites, on r²SCAN's lattice, with one mean-value k-point and smooth cutoffs centred on 510 eV (HSE06 and HISS) and 540 eV (DD-r²SCAN and r²SCAN). Each charge's start came from a search of many sites, shapes and spins in r²SCAN and HSE06. HSE06 relaxed those starts. To find two states that a downhill path joins, one charge's structure is then given the other charge and relaxed. Each method relaxed both states at those spins, and followed each along the line through the minima, with closed shells kept unpolarised. Lower electronic states were searched for at both minima's structures, and not at the other points. The points take a looser SCF tolerance than the default, which moved a test's energy by under 0.2 meV. Where the carrier leaves its orbital on the defect, the difference of the two curves is extended as a straight line. Levels have Kumagai and Oba's correction (Phys. Rev. B 89, 195205), and count from that method's own band edges. The ions beyond the cell are added, as a second vibration that a point charge displaces, to the relaxation energies, Huang–Rhys factors, light, barriers and cross-sections. Cross-sections follow Alkauskas, Yan and Van de Walle (Phys. Rev. B 90, 075202), on each method's anharmonic curves. All take HSE06's electron–phonon coupling with the bands within 26 meV of the edge, uncorrected for the cell's charge, and a point charge's Sommerfeld factor at HSE06's harmonic mean mass. That analysis is by our own code. There is no spin–orbit coupling, dispersion term, vibrational entropy or narrowing of the gap by vibrations.", "lab_check": {"result": "This kind missed most of the marks that were set before it was compared with measurements. Only its levels passed. The figures are HSE06's, mostly for Si, Ge and GaN, and no gate oxide or silicon nitride was checked.", "levels": "Passed in HSE06 and DD-r²SCAN, and missed in the other two. 55 of 57 were found, and missed by 0.13 eV on average (10% of the gap), and by up to 0.67. DD-r²SCAN's missed by 0.13, HISS's by 0.18 and r²SCAN's by 0.28. Differences within a host missed by 0.14 eV, which is 90% of their mean size, though those over 0.2 eV had the right sign in 93% of pairs. The only three in oxides (Ga₂O₃ and ZnO) were all about 0.4 eV too shallow (34 to 71% of their depth). HSE06's gaps of GaN and AlN are 8% too narrow, and the other hybrids' 5 to 16% too wide. Oxides' gaps may be further off.", "relaxation_energies": "Missed. 20 were too large by 0.17 eV on average (53% of the measured mean), as an offset and not a factor, and the other hybrids' were larger still. In GaN about 0.07 eV of that comes from how the measured ones are defined. Changes within a host were good to 28%, and those over 0.1 eV had the right sign in 96% of pairs. Ten phonon energies were 37% too low, largely as they leave out the ions beyond the cell.", "light": "Missed. All 16 energies were too low, by 0.45 eV on average (17%; DD-r²SCAN's missed by 12% and HISS's by 11%) and by up to 1.3 in ZnO, though changes over 0.2 eV within a host all had the right sign. Ten widths in GaN were within 11% on average, but their order was unreliable.", "cross_sections": "Missed badly. 30 of 44 got a value. The 16 that release under three times their relaxation energy were off by a median factor of 10, and by up to 10⁵. The other 14 were off by a median factor of about 6,000, and by up to 10¹⁰ or more, nearly all too low, as were all 7 at attractive centres.", "barriers": "Missed. The cross-sections' own had a value for only 11, which missed by 0.02 eV on average, or as much as their size. Of the 16 classical barriers on the curves, 8 were under 0.1 eV, and the rest were 0.12 to 2.3 eV. So a high barrier or a small cross-section here doesn't show that the real capture is slow."}, "known_error": "A random sample, of 69 levels of 25 defects, was repeated in HSE06 in a cell about twice as large, at one k-point. In gaps over 2 eV the levels moved by 0.3% of the gap on average, the relaxation energies by 1.5% of their mean and the barriers by 5% of theirs. In narrower gaps those were 1.3%, 7% and 27%, the last mostly in a few cases. Cross-sections typically moved under twofold, but at worst by over 10⁵ (in Ge). By the later, fuller set of those repeats, about one in nine distances between the minima, and one in seven Huang–Rhys factors, moved by 10% or more. Searching 26 crossings in all coordinates changed their barriers by about 20% of their mean, and lowered 5 by over 0.1 eV. In a small cell, VASP's HSE06 repeated 172 sums of the two relaxation energies to 0.3% of their mean in the wider gaps, and to 0.5% in the narrower. In one more it ended in another electronic state, and was 55% higher. A barrier that rests on an extended curve is rough. Searching 47 defects again, with three times the random moves, found a state that was over 0.1 eV lower at 5 of their 154 stable charges (3%), all in oxides.", "definitions": "Q is the mass-weighted distance along the straight line from the higher charge's minimum (x = 0) to the lower's (x = 1). A charge's relaxation energy is its energy at the other's structure above its own minimum. Its phonon energy is from the cell's curvature along Q about that minimum, and its Huang–Rhys factor counts the phonons in its relaxation. A barrier on the curves is the least classical energy at which the two states meet, with the carrier at its band's edge. Tunnelling or a crossing off the line can make a real activation energy far lower, and a repulsive centre's field adds to it. Marcus's is (released − λ)²/4λ, for the mean relaxation energy λ, where the two are within twofold. A capture is inverted if it releases more than the final charge's relaxation energy. Light's energies are vertical ones, between the level and that band's edge. They're given where they lie in the gap and both charges keep the carrier on the defect, and don't show that it glows. A width is at half height, for a Gaussian. It takes one vibration along the line for all those in the cell, and so is narrower than they would give wherever soft and stiff ones both take part. A cross-section is for direct capture by many phonons alone, into one final structure, and is the coefficient over √(3kT/m), with the density-of-states mass. It leaves out capture through excited or hydrogen-like states, other vibrations, Auger capture and light, so a real one can be far larger. The carrier is taken to be in its band, though many oxides trap holes by themselves. A host's atom between the sites, with an empty site beside it, has sometimes just swung aside by about 1 Å, with its bonds whole. A small v is a vacancy.", "notes_with_values_in_HSE06_unless_they_name_another_method": ["In this host HSE06 traps a hole with no defect, about 0.35 eV from its band's edge. So a defect binds one only by as much as its level is deeper than that.", "Some of these results are doubtful; see the notes after them."], "band_gap_eV": {"HSE06": 5.62, "DD-r²SCAN": 6.33, "HISS": 6.49, "r²SCAN": 4.47}, "level_above_valence_band_eV": {"HSE06": 0.62, "DD-r²SCAN": 0.96, "HISS": 1.14, "r²SCAN": -0.18}, "distance_between_the_minima_u½Å": {"HSE06": 3.11, "DD-r²SCAN": 3.09, "HISS": 3.12, "r²SCAN": 2.97}, "longest_move_of_an_atom_Å": {"HSE06": 0.41, "DD-r²SCAN": 0.4, "HISS": 0.4, "r²SCAN": 0.39}, "part_of_each_relaxation_energy_from_ions_beyond_the_cell_eV": 0.29, "states": [{"charge": 4, "net_spin_μB": 1, "structure_in_HSE06": "One N lies between the sites, with 3 O at 1.30 to 1.31 Å, 2 Hf at 2.54 to 2.64 Å and 1 Zr at 2.62 Å.", "relaxation_is_a_rough_one_from_an_extended_curve_in": "HSE06, DD-r²SCAN and r²SCAN", "relaxation_energy_eV": {"HSE06": 1.62, "DD-r²SCAN": 1.7, "HISS": 1.82, "r²SCAN": 1.31}, "phonon_energy_meV": {"HSE06": 34, "DD-r²SCAN": 35, "HISS": 35, "r²SCAN": 33}, "Huang_Rhys_factor": {"HSE06": 43.0, "DD-r²SCAN": 44.0, "HISS": 47.0, "r²SCAN": 35.0}}, {"charge": 3, "net_spin_μB": 0, "structure_in_HSE06": "One N lies between the sites, with 3 O at 1.38 to 1.41 Å, 2 Hf at 2.53 to 2.57 Å and 2 Zr at 2.71 to 2.93 Å.", "relaxation_energy_eV": {"HSE06": 1.96, "DD-r²SCAN": 2.03, "HISS": 2.08, "r²SCAN": 1.81}, "phonon_energy_meV": {"HSE06": 41, "DD-r²SCAN": 42, "HISS": 43, "r²SCAN": 40}, "Huang_Rhys_factor": {"HSE06": 44.0, "DD-r²SCAN": 45.0, "HISS": 46.0, "r²SCAN": 41.0}}], "electron_capture": {"reaction": "N_i(+4) + e⁻ → N_i(+3)", "centre": "attractive", "energy_released_eV": {"HSE06": 4.99, "DD-r²SCAN": 5.37, "HISS": 5.35, "r²SCAN": 4.65}, "Marcus's_barrier_eV": {"HSE06": 1.44, "DD-r²SCAN": 1.65, "HISS": 1.49, "r²SCAN": 1.53}, "emitted_light_eV": {"HSE06": 3.04, "DD-r²SCAN": 3.34, "HISS": 3.27, "r²SCAN": 2.83}, "its_width_at_0_K_eV": {"HSE06": 0.66, "DD-r²SCAN": 0.67, "HISS": 0.68, "r²SCAN": 0.65}, "doubts_on_the_cross_section": "An attractive centre often captures much faster through its hydrogen-like states.", "direct_multiphonon_cross_section_at_300_K_cm²": {"HSE06": "under 1e-24", "DD-r²SCAN": "under 1e-24", "HISS": "under 1e-24", "r²SCAN": "under 1e-24"}, "in_HSE06": {"coupling_eV_per_u½Å": 0.041, "coupling_taken_at": "N_i(+4)", "Sommerfeld_factor_at_300_K": 37.0}}, "hole_capture": {"reaction": "N_i(+3) + h⁺ → N_i(+4)", "centre": "repulsive", "energy_released_eV": {"HSE06": 0.62, "DD-r²SCAN": 0.96, "HISS": 1.14, "r²SCAN": -0.18}, "barrier_rests_on_an_extended_curve_in": "DD-r²SCAN and r²SCAN", "barrier_on_the_curves_eV": {"HISS": 0.08}, "Marcus's_barrier_eV": {"HSE06": 0.19, "DD-r²SCAN": 0.11, "HISS": 0.08, "r²SCAN": 0.48}, "absorbed_light_that_frees_the_carrier_eV": {"HSE06": 2.58, "DD-r²SCAN": 2.99, "HISS": 3.22, "r²SCAN": 1.63}, "doubts_on_the_cross_section": "A point charge overstates the repulsion of so heavy or weakly screened a carrier.", "direct_multiphonon_cross_section_at_300_K_cm²": {"HSE06": 1.5e-23, "DD-r²SCAN": 4.1e-22, "HISS": 7.8e-22, "r²SCAN": "under 1e-24"}, "its_range_among_the_hybrids_in_decades": 1.7, "in_HSE06": {"coupling_eV_per_u½Å": 0.0052, "coupling_taken_at": "N_i(+4)", "Sommerfeld_factor_at_300_K": 2e-05, "coefficient_at_300_K_cm³_per_s": 1.1e-16, "cross_section_cm²": {"150 K": "under 1e-24", "450 K": 3.4e-22}, "its_activation_energy_near_300_K_eV": 0.22}}, "agreement_between_methods": {"the_level_lies": {"in the gap's lower half": "HSE06, DD-r²SCAN and HISS", "outside the gap": "r²SCAN"}, "the_lower_barrier_on_the_curves_is": {"the hole's": "HSE06, DD-r²SCAN, HISS and r²SCAN"}, "the_electron's_capture_is": {"inverted": "HSE06, DD-r²SCAN, HISS and r²SCAN"}, "the_hole's_capture_is": {"not inverted": "HSE06, DD-r²SCAN, HISS and r²SCAN"}, "range_of_λ_among_the_hybrids_as_percent_of_its_mean": 8}, "atoms_in_HSE06": {"orbital_that_takes_the_carrier": "By Löwdin's projections at x = 0.5 and one k-point, which can make like atoms differ, it has 41% on N1 (mostly p), 14% on O1 (mostly p), 12% on O2 (mostly p) and 12% on O3 (mostly p), and 1% on the half of the atoms that is furthest from the defect.", "bonds_and_near_distances_that_change_most_Å_from_+4_to_+3": ["Zr2–N1 3.357 → 2.931", "Hf3–N1 3.259 → 3.005", "Hf3–O3 2.579 → 2.373", "O1–Hf4 2.617 → 2.461", "Zr3–O2 2.509 → 2.648", "O2–Hf2 2.387 → 2.250"], "columns": "atom | place at x = 0, in Å from the defect's middle | move to x = 1, in Å | moments at x = 0 and 1, in μB | Bader charges likewise", "nearest_atoms": ["N1 | 0.00 0.00 0.00 | -0.20 -0.13 0.33 | 0.43 0.00 | 0.67 0.39", "O1 | -1.20 0.47 -0.19 | -0.14 -0.03 -0.02 | 0.16 0.00 | -0.75 -0.88", "O2 | 0.95 0.89 0.00 | -0.15 -0.07 0.11 | 0.14 0.00 | -0.76 -0.90", "O3 | 0.32 -1.13 -0.58 | -0.11 -0.09 0.12 | 0.15 0.00 | -0.78 -0.92", "Hf1 | 2.28 -0.77 0.81 | -0.07 0.02 -0.03 | 0.01 0.00 | 2.74 2.76", "O4 | 0.68 -1.68 1.84 | 0.05 -0.07 0.08 | 0.02 0.00 | -1.39 -1.37", "Zr1 | -1.11 -0.67 -2.27 | 0.05 0.02 0.08 | 0.01 0.00 | 2.69 2.71", "O5 | -0.11 1.12 2.38 | -0.04 0.08 0.15 | 0.01 0.00 | -1.36 -1.35", "Hf2 | -0.70 2.41 0.79 | 0.00 -0.06 -0.04 | 0.01 0.00 | 2.74 2.76", "Hf3 | -0.69 -3.10 0.74 | 0.03 0.02 -0.02 | 0.01 0.00 | 2.78 2.78", "Zr2 | -0.97 -0.58 3.16 | 0.03 0.00 -0.04 | 0.00 0.00 | 2.76 2.76", "Zr3 | 1.69 2.13 -2.06 | -0.01 -0.02 0.02 | 0.01 0.00 | 2.74 2.74", "Hf4 | -3.38 -0.70 0.65 | 0.03 0.01 -0.02 | 0.00 0.00 | 2.78 2.78"]}, "curves_in_HSE06": {"columns": "x | Q in u½Å | the cell's energy in eV above its own minimum, of N_i(+4) | of N_i(+3). Brackets mark a point that the curve leaves out, as one charge's electrons are changing their state there or before it, and a dash one that wasn't obtained.", "points": ["-1.64 | -5.10 | 2.642 | (6.837)", "-1.14 | -3.55 | 1.360 | 5.229", "-0.70 | -2.17 | 0.565 | 3.853", "-0.32 | -0.99 | 0.128 | 2.650", "0.00 | 0.00 | 0.000 | 1.672", "0.25 | 0.78 | 0.086 | 0.997", "0.50 | 1.56 | 0.345 | 0.463", "0.75 | 2.34 | 0.755 | 0.119", "1.00 | 3.11 | (1.154) | 0.000", "1.27 | 3.96 | (1.314) | 0.146", "1.55 | 4.83 | – | 0.600", "1.84 | 5.73 | – | 1.396", "2.15 | 6.70 | – | 2.592"]}, "host_crystal": {"primitive_cell_Å": ["0.0000 5.0511 0.0000", "-0.0077 0.0000 5.0781", "5.2654 0.0000 -0.0080"], "supercell_matrix": [[-2, 1, -1], [1, -2, -1], [-1, -2, 1]], "nearest_image_Å": 12.5, "means_over_directions_in_r²SCAN": {"optical_permittivity": 4.88, "static_permittivity": 23.6, "mean_longitudinal_optical_phonon_meV": 83}, "masses_of_one_band_and_valley_in_HSE06": {"electron": {"density_of_states": 1.8, "harmonic_mean": 1.8}, "hole": {"density_of_states": 2.5, "harmonic_mean": 1.7}}}, "notes_on_the_results": {"notes_with_values_in_HSE06_unless_they_name_another_method": ["N_i(+4) is never the lowest charge (a negative U), by at least 0.21 eV: +5 and +3 are equal at 0.69 eV from the valence band's edge.", "This N_i(+3) lies 0.14 eV above the lowest that was found at that charge, and so is metastable. The level between the two charges' lowest states is at 0.48 eV from the valence band's edge.", "In HSE06, DD-r²SCAN and HISS the charge correction of N_i(+4) is large or fits poorly, so the level is less sure.", "In r²SCAN the level lies outside the gap, so one of the two charges would give up its carrier to a band.", "With no defect, this host traps two holes in HSE06 as an O–O bond, and this level is little deeper than that, if at all. "]}, "run_times": ["HSE06 relaxation and search for lower electronic states in our DFT code, 4 runs (145 atoms): 27 to 61 s each on one H100.", "HSE06 in our DFT code: both charges' relaxations, the points of both curves, and the searches for lower electronic states (145 atoms): 201 s on one H100.", "HSE06 relaxation of the perfect supercell, and band edges in the primitive cell, in our DFT code (144 atoms): 24 s on one H200.", "HSE06 electron–phonon couplings with the band edges in our DFT code (145 atoms): 101 s on one H100.", "DD-r²SCAN in our DFT code: both charges' relaxations, the points of both curves, and the searches for lower electronic states (145 atoms): 247 s on one H100.", "DD-r²SCAN relaxation of the perfect supercell, and band edges in the primitive cell, in our DFT code (144 atoms): 24 s on one H200.", "HISS in our DFT code: both charges' relaxations, the points of both curves, and the searches for lower electronic states (145 atoms): 253 s on one H100.", "HISS relaxation of the perfect supercell, and band edges in the primitive cell, in our DFT code (144 atoms): 34 s on one H200.", "r²SCAN in our DFT code: both charges' relaxations, the points of both curves, and the searches for lower electronic states (145 atoms): 1,083 s on 32 vCPUs (AMD EPYC 9755).", "r²SCAN relaxation of the perfect supercell, and band edges in the primitive cell, in our DFT code (144 atoms): 17 s on 32 vCPUs (AMD EPYC)."]}